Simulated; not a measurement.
{"formula": "LiCeHf2N4", "space_group": "Cmcm", "property": "magnetic ground state among collinear orders", "method": {"name": "r²SCAN", "program": "dft", "known_error": "On compounds of Ce, Yb and the actinides in our tests, it told rightly whether a magnet has a net moment or is an antiferromagnet in 29 of 41, and gave moments to 30 of 43 that have no magnetic order. Its competing phases and elements may have used any of our builds. Put on one zero, their energies agreed within 0.13 meV per atom in nine of ten, but about one magnetic run in fifty ended in another state."}, "notes": ["The moments are spins alone, and a site's is that within a sphere whose radius is about 0.4 of its atom's shortest bond.", "The values with spin–orbit coupling rest on a further run, with no atom moved and the spins started along c. All the others leave it out. A small change in Ce's spin doesn't show that the coupling matters little.", "The polarisation is averaged over about 0.1 eV.", "r²SCAN leaves the 4f electron of trivalent Ce at the Fermi level, which can make an insulator a metal. A partly filled 4f shell has several states in r²SCAN, and a calculation can end in one that is up to 0.1 eV per atom above the lowest.", "r²SCAN can give a metal moments that are too large, or that the real one lacks, and can choose the wrong order.", "The moment on Ce is the spin alone, without the orbital moment, which opposes the spin and is usually larger."], "caution": "Some of these results are doubtful; see the notes after them.", "structure": {"cell": {"a": 3.26, "b": 10.704, "c": 10.968}, "sites": [["Li", "4c", 0, 0.1609, 0.25], ["Ce", "4c", 0, 0.8929, 0.25], ["Hf", "8f", 0, 0.3668, 0.5567], ["N", "4a", 0, 0, 0], ["N", "4c", 0, 0.561, 0.25], ["N", "8f", 0, 0.2647, 0.111]], "relaxed_in": "r²SCAN", "starting_structure": "a calculated one from the Alexandria database"}, "values": {"magnetic_order": "ferromagnetic", "kind_of_order_is_decided_in_this_method": false, "net_moment_μB_per_formula_unit": 0.77, "magnetisation_T": 0.094, "site_moments_μB": {"Ce": 0.7}, "spin_polarisation_at_fermi_level_percent": 74, "with_spin_orbit": {"sizes_of_spin_moments_μB": {"Ce": 0.68}, "net_spin_moment_μB_per_formula_unit": 0.74}, "without_it_on_the_same_k_points": {"sizes_of_spin_moments_μB": {"Ce": 0.7}, "net_spin_moment_μB_per_formula_unit": 0.76}, "list_of_orders_from_another_structure_or_filling": [{"order": "spins opposed in all of the Ce–Ce pairs at 3.25 Å, half at 5.60 Å and half at 5.94 Å", "energy_meV_per_magnetic_atom": -12.8}, {"order": "spins opposed in half of the Ce–Ce pairs at 3.25 Å, 3/4 at 5.60 Å and none at 5.94 Å", "energy_meV_per_magnetic_atom": -11.5}, {"order": "spins opposed in none of the Ce–Ce pairs at 3.25 Å, all at 5.60 Å and none at 5.94 Å", "energy_meV_per_magnetic_atom": -10.4}, {"order": "spins opposed in none of the Ce–Ce pairs at 3.25 Å, none at 5.60 Å and half at 5.94 Å", "energy_meV_per_magnetic_atom": -8.8}, {"order": "spins opposed in none of the Ce–Ce pairs at 3.25 Å, all at 5.60 Å and all at 5.94 Å", "energy_meV_per_magnetic_atom": -7.6}, {"order": "parallel spins", "energy_meV_per_magnetic_atom": 0}]}, "ground_state": {"method": "r²SCAN", "program": "dft", "energy_above_hull_meV_per_atom": 4}, "notes_on_the_results": {"notes": ["By their coarse meshes of k-points, the list's energies can be several meV off.", "The runs in the list of orders had another structure, spin state or filling of the orbitals than the ground state, so their energies don't measure the coupling of its spins.", "The magnetic order is undecided, since an order that lay near or below parallel spins in rougher runs has no final run on this structure. The values are for the lowest that has one. The pairs that N bridges at over 140° are Ce–N–Ce at 5.94 Å (180°).", "This is the lowest state found from 12 collinear starts. The list's distances and energies, per Ce, are from rougher runs with fewer k-points, on the structure to which parallel spins first relaxed. With the two compared states relaxed and with the full k-points, the best other state lies 7.7 meV per Ce higher. The list leaves out further states, from −2.5 up.", "Parallel spins gain 24 meV per Ce by a distortion that changes the crystal's symmetry, to which an opposed order led. Much of that gain may come from another filling of the f orbitals, and not from the atoms' moves.", "Another order, which lay 11.5 meV per Ce below parallel spins in the rougher runs, has no final run on this state's structure. So their lead may be smaller."]}}